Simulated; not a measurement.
{"series": "Ions by the loss of O from MO2F, in the gas", "what_changes": "the central atom, M", "about": "These values are gathered from the members' own records, and the series may have further members that aren't given here. A pair of members is compared in the methods that have both. The methods disagree on it if two put it in opposite orders, each by more than any stated margin, and it's otherwise too close to tell if one is within that margin. Signs are counted likewise. A percentage is null where the mean size is within the margin. Agreement between methods doesn't show that they're right.", "quantities": [{"quantity": "the threshold at 0 K of dissociative attachment, with the electron on what is lost, in eV", "methods_and_checks": ["A threshold is the least energy that an electron has to bring for the parts at rest, with no barrier or resonance calculated, and a negative one means that the step gives out energy. Single points in PySCF, in a triple-zeta basis with diffuse functions (quadruple zeta for CCSD(T)), on ωB97X-D3(BJ) structures, with a shared spin–orbit shift and, unless the value is vertical, zero-point energy. A member may never have been made. Each ion has the lowest form that any start reached. Other isomers weren't searched for, and may lie lower. Thresholds of attachment aren't checked against measurements."], "members": [{"member": "e⁻ + VO2F → VOF + O⁻", "note": "ωB97M-V is 0.91 eV from CCSD(T) for this value, so the main value is unsure. CCSD(T) is unsure, since its triples move it by 1.24 eV for this value.", "ωB97M-V": 3.63, "PBE0-D3(BJ)": 3.82, "r²SCAN-D4": 4.64, "B2GP-PLYP-D3(BJ)": 4.82, "CCSD(T)": 4.53}, {"member": "e⁻ + NbO2F → NbOF + O⁻", "ωB97M-V": 5.21, "PBE0-D3(BJ)": 5.22, "r²SCAN-D4": 5.37, "B2GP-PLYP-D3(BJ)": 5.57, "CCSD(T)": 5.52}, {"member": "e⁻ + TaO2F → TaOF + O⁻", "note": "In ωB97M-V, TaOF is a mixture of spins (⟨S²⟩ is 0.41, against 0.00 for a pure singlet), and no energy is corrected for that.", "ωB97M-V": 5.19, "PBE0-D3(BJ)": 5.31, "r²SCAN-D4": 5.45, "B2GP-PLYP-D3(BJ)": 5.56, "CCSD(T)": 5.37}, {"member": "e⁻ + CrO2F → CrOF + O⁻", "note": "ωB97M-V is 0.62 eV from CCSD(T) for this value, so the main value is unsure. CCSD(T) is unsure, since its triples move it by 1.05 eV for this value. Its own record has more doubts.", "ωB97M-V": 2.77, "PBE0-D3(BJ)": 2.88, "r²SCAN-D4": 3.65, "B2GP-PLYP-D3(BJ)": 2.28, "CCSD(T)": 3.39}, {"member": "e⁻ + MoO2F → MoOF + O⁻", "ωB97M-V": 4.62, "PBE0-D3(BJ)": 4.68, "r²SCAN-D4": 5.0, "B2GP-PLYP-D3(BJ)": 5.1, "CCSD(T)": 4.94}, {"member": "e⁻ + WO2F → WOF + O⁻", "ωB97M-V": 5.56, "PBE0-D3(BJ)": 5.6, "r²SCAN-D4": 5.87, "B2GP-PLYP-D3(BJ)": 5.95, "CCSD(T)": 5.74}, {"member": "e⁻ + MnO2F → MnOF + O⁻", "note": "The methods disagree on the spin of MnO2F: the singlet is lower in B2GP-PLYP-D3(BJ), by up to 0.84 eV. The relaxed MnO2F is taken as the triplet in every method. ωB97M-V is 1.06 eV from CCSD(T) for this value, so the main value is unsure. Its own record has more doubts.", "ωB97M-V": 1.72, "PBE0-D3(BJ)": 1.97, "r²SCAN-D4": 3.24, "B2GP-PLYP-D3(BJ)": 2.61, "CCSD(T)": 2.78}, {"member": "e⁻ + ReO2F → ReOF + O⁻", "ωB97M-V": 5.25, "PBE0-D3(BJ)": 5.39, "r²SCAN-D4": 5.65, "B2GP-PLYP-D3(BJ)": 5.78, "CCSD(T)": 5.57}, {"member": "e⁻ + RuO2F → RuOF + O⁻", "note": "The methods disagree on the spin of RuOF: the quartet is lower in r²SCAN-D4, by up to 0.03 eV. The relaxed RuOF is taken as the doublet in every method. ωB97M-V is 0.61 eV from CCSD(T) for this value, so the main value is unsure. Its own record has more doubts.", "ωB97M-V": 2.82, "PBE0-D3(BJ)": 3.24, "r²SCAN-D4": 3.87, "B2GP-PLYP-D3(BJ)": 3.7, "CCSD(T)": 3.43}, {"member": "e⁻ + OsO2F → OsOF + O⁻", "note": "ωB97M-V is 0.38 eV from CCSD(T) for this value, so the main value is unsure.", "ωB97M-V": 4.31, "PBE0-D3(BJ)": 4.69, "r²SCAN-D4": 5.3, "B2GP-PLYP-D3(BJ)": 4.9, "CCSD(T)": 4.69}, {"member": "e⁻ + IrO2F → IrOF + O⁻", "ωB97M-V": 2.57, "PBE0-D3(BJ)": 2.91, "r²SCAN-D4": 3.28, "B2GP-PLYP-D3(BJ)": 3.18, "CCSD(T)": 2.89}, {"member": "e⁻ + FNO2 → FNO + O⁻", "ωB97M-V": 1.39, "PBE0-D3(BJ)": 1.76, "r²SCAN-D4": 1.77, "B2GP-PLYP-D3(BJ)": 1.45, "CCSD(T)": 1.34}, {"member": "e⁻ + PO2F → POF + O⁻", "ωB97M-V": 3.11, "PBE0-D3(BJ)": 3.3, "r²SCAN-D4": 3.4, "B2GP-PLYP-D3(BJ)": 3.26, "CCSD(T)": 3.27}, {"member": "e⁻ + AsO2F → AsOF + O⁻", "ωB97M-V": 1.01, "PBE0-D3(BJ)": 1.23, "r²SCAN-D4": 1.32, "B2GP-PLYP-D3(BJ)": 1.21, "CCSD(T)": 1.34}, {"member": "e⁻ + SbO2F → SbOF + O⁻", "ωB97M-V": 0.45, "PBE0-D3(BJ)": 0.62, "r²SCAN-D4": 0.75, "B2GP-PLYP-D3(BJ)": 0.65, "CCSD(T)": 0.79}, {"member": "e⁻ + SO2F → SOF + O⁻", "ωB97M-V": 2.12, "PBE0-D3(BJ)": 2.31, "r²SCAN-D4": 2.41, "B2GP-PLYP-D3(BJ)": 2.18, "CCSD(T)": 2.22}, {"member": "e⁻ + SeO2F → SeOF + O⁻", "ωB97M-V": 0.89, "PBE0-D3(BJ)": 1.1, "r²SCAN-D4": 1.23, "B2GP-PLYP-D3(BJ)": 1.01, "CCSD(T)": 1.1}, {"member": "e⁻ + TeO2F → TeOF + O⁻", "ωB97M-V": 0.99, "PBE0-D3(BJ)": 1.1, "r²SCAN-D4": 1.18, "B2GP-PLYP-D3(BJ)": 1.01, "CCSD(T)": 1.12}, {"member": "e⁻ + ClO2F → ClOF + O⁻", "ωB97M-V": 1.55, "PBE0-D3(BJ)": 1.76, "r²SCAN-D4": 1.88, "B2GP-PLYP-D3(BJ)": 1.58, "CCSD(T)": 1.6}], "agreement": {"margin": 0.05, "all methods": {"on_each_member's_sign": {"agree": 19, "disagree": 0}, "on_each_pair's_order": {"agree": 157, "disagree": 7, "too_close_to_tell": 7}}, "PBE0-D3(BJ) against ωB97M-V": {"on_each_member's_sign": {"agree": 19, "disagree": 0}, "on_each_pair's_order": {"agree": 163, "disagree": 0, "too_close_to_tell": 8}, "mean_difference": 0.196, "mean_absolute_difference_as_percent_of_the_mean_size": 6.8, "mean_absolute_difference_in_changes_between_members_as_percent_of_their_mean_size": 6.7}, "r²SCAN-D4 against ωB97M-V": {"on_each_member's_sign": {"agree": 19, "disagree": 0}, "on_each_pair's_order": {"agree": 161, "disagree": 4, "too_close_to_tell": 6}, "mean_difference": 0.532, "mean_absolute_difference_as_percent_of_the_mean_size": 18.3, "mean_absolute_difference_in_changes_between_members_as_percent_of_their_mean_size": 19.7}, "B2GP-PLYP-D3(BJ) against ωB97M-V": {"on_each_member's_sign": {"agree": 19, "disagree": 0}, "on_each_pair's_order": {"agree": 162, "disagree": 4, "too_close_to_tell": 5}, "mean_difference": 0.349, "mean_absolute_difference_as_percent_of_the_mean_size": 13.8, "mean_absolute_difference_in_changes_between_members_as_percent_of_their_mean_size": 21.8}, "CCSD(T) against ωB97M-V": {"on_each_member's_sign": {"agree": 19, "disagree": 0}, "on_each_pair's_order": {"agree": 162, "disagree": 3, "too_close_to_tell": 6}, "mean_difference": 0.341, "mean_absolute_difference_as_percent_of_the_mean_size": 11.9, "mean_absolute_difference_in_changes_between_members_as_percent_of_their_mean_size": 15.1}}}, {"quantity": "the threshold at 0 K of dissociative ionisation, in eV", "methods_and_checks": ["A threshold is the least energy that an electron has to bring for the parts at rest, with no barrier or resonance calculated, and a negative one means that the step gives out energy. Single points in PySCF, in a triple-zeta basis with diffuse functions (quadruple zeta for CCSD(T)), on ωB97X-D3(BJ) structures, with a shared spin–orbit shift and, unless the value is vertical, zero-point energy. A member may never have been made. Each ion has the lowest form that any start reached. Other isomers weren't searched for, and may lie lower. The check that follows covers only the members that are marked as within it. On 16 measured thresholds of dissociative ionisation (of halomethanes, three hydrides and three carbonyls), ωB97M-V is off by a mean of 0.25 eV (2.1%), which passes the limit of 3% that was set beforehand, as do its trends."], "members": [{"member": "e⁻ + VO2F → VOF⁺ + O + 2 e⁻", "note": "ωB97M-V is 0.59 eV from CCSD(T) for this value, so the main value is unsure. CCSD(T) is unsure, since its triples move it by 1.03 eV for this value.", "ωB97M-V": 13.97, "PBE0-D3(BJ)": 14.03, "r²SCAN-D4": 14.62, "B2GP-PLYP-D3(BJ)": 14.77, "CCSD(T)": 14.56}, {"member": "e⁻ + NbO2F → NbOF⁺ + O + 2 e⁻", "ωB97M-V": 14.6, "PBE0-D3(BJ)": 14.62, "r²SCAN-D4": 14.95, "B2GP-PLYP-D3(BJ)": 14.87, "CCSD(T)": 14.89}, {"member": "e⁻ + TaO2F → TaOF⁺ + O + 2 e⁻", "ωB97M-V": 14.89, "PBE0-D3(BJ)": 14.8, "r²SCAN-D4": 15.02, "B2GP-PLYP-D3(BJ)": 14.98, "CCSD(T)": 14.94}, {"member": "e⁻ + CrO2F → CrOF⁺ + O + 2 e⁻", "note": "ωB97M-V is 0.49 eV from CCSD(T) for this value, so the main value is unsure. CCSD(T) is unsure, since its triples move it by 0.94 eV for this value. Its own record has more doubts.", "ωB97M-V": 13.63, "PBE0-D3(BJ)": 13.68, "r²SCAN-D4": 14.51, "B2GP-PLYP-D3(BJ)": 13.17, "CCSD(T)": 14.12}, {"member": "e⁻ + MoO2F → MoOF⁺ + O + 2 e⁻", "note": "ωB97M-V is 0.38 eV from CCSD(T) for this value, so the main value is unsure. CCSD(T) is unsure, since its triples move it by 0.67 eV for this value.", "ωB97M-V": 14.49, "PBE0-D3(BJ)": 14.58, "r²SCAN-D4": 15.1, "B2GP-PLYP-D3(BJ)": 14.89, "CCSD(T)": 14.87}, {"member": "e⁻ + WO2F → WOF⁺ + O + 2 e⁻", "ωB97M-V": 15.82, "PBE0-D3(BJ)": 15.79, "r²SCAN-D4": 16.1, "B2GP-PLYP-D3(BJ)": 16.0, "CCSD(T)": 15.94}, {"member": "e⁻ + MnO2F → MnOF⁺ + O + 2 e⁻", "note": "The methods disagree on the spin of MnO2F: the singlet is lower in B2GP-PLYP-D3(BJ), by up to 0.84 eV. The relaxed MnO2F is taken as the triplet in every method. ωB97M-V is 0.93 eV from CCSD(T) for this value, so the main value is unsure. Its own record has more doubts.", "ωB97M-V": 13.57, "PBE0-D3(BJ)": 13.66, "r²SCAN-D4": 14.63, "B2GP-PLYP-D3(BJ)": 14.67, "CCSD(T)": 14.51}, {"member": "e⁻ + ReO2F → ReOF⁺ + O + 2 e⁻", "note": "CCSD(T) is unsure, since its triples move it by 0.68 eV for this value.", "ωB97M-V": 15.99, "PBE0-D3(BJ)": 15.83, "r²SCAN-D4": 16.17, "B2GP-PLYP-D3(BJ)": 16.37, "CCSD(T)": 16.07}, {"member": "e⁻ + RuO2F → RuOF⁺ + O + 2 e⁻", "note": "ωB97M-V is 0.53 eV from CCSD(T) for this value, so the main value is unsure. CCSD(T) is unsure, since its triples move it by 0.75 eV for this value.", "ωB97M-V": 13.41, "PBE0-D3(BJ)": 13.77, "r²SCAN-D4": 14.57, "B2GP-PLYP-D3(BJ)": 14.01, "CCSD(T)": 13.95}, {"member": "e⁻ + OsO2F → OsOF⁺ + O + 2 e⁻", "note": "The methods disagree on the spin of OsOF⁺: the triplet is lower in PBE0-D3(BJ) and r²SCAN-D4, by up to 0.13 eV. The relaxed OsOF⁺ is taken as the singlet in every method. CCSD(T) is unsure, since its triples move it by 0.62 eV for this value. Its own record has more doubts.", "ωB97M-V": 15.4, "PBE0-D3(BJ)": 15.59, "r²SCAN-D4": 16.09, "B2GP-PLYP-D3(BJ)": 15.77, "CCSD(T)": 15.63}, {"member": "e⁻ + IrO2F → IrOF⁺ + O + 2 e⁻", "note": "ωB97M-V is 0.36 eV from CCSD(T) for this value, so the main value is unsure. CCSD(T) is unsure, since its triples move it by 0.73 eV for this value. Its own record has more doubts.", "ωB97M-V": 14.61, "PBE0-D3(BJ)": 14.82, "r²SCAN-D4": 15.36, "B2GP-PLYP-D3(BJ)": 15.36, "CCSD(T)": 14.97}, {"member": "e⁻ + FNO2 → FNO⁺ (as loosely held pieces) + O + 2 e⁻", "note": "FNO⁺ has 1 stretched or broken N–F bond (2.60 Å). Without the long bond, its pieces are NO (Hirshfeld charge +0.94) and F (Hirshfeld charge +0.06). So this value isn't comparable with an intact ion's. CCSD(T) is unsure, since its triples move it by 0.61 eV for this value.", "ωB97M-V": 14.72, "PBE0-D3(BJ)": 15.17, "r²SCAN-D4": 15.51, "B2GP-PLYP-D3(BJ)": 14.55, "CCSD(T)": 14.42}, {"member": "e⁻ + PO2F → POF⁺ + O + 2 e⁻", "ωB97M-V": 16.51, "PBE0-D3(BJ)": 16.45, "r²SCAN-D4": 16.52, "B2GP-PLYP-D3(BJ)": 16.59, "CCSD(T)": 16.6}, {"member": "e⁻ + AsO2F → AsOF⁺ + O + 2 e⁻", "note": "ωB97M-V is 0.48 eV from CCSD(T) for this value, so the main value is unsure.", "ωB97M-V": 13.72, "PBE0-D3(BJ)": 13.78, "r²SCAN-D4": 14.02, "B2GP-PLYP-D3(BJ)": 14.02, "CCSD(T)": 14.19}, {"member": "e⁻ + SbO2F → SbOF⁺ + O + 2 e⁻", "note": "ωB97M-V is 0.48 eV from CCSD(T) for this value, so the main value is unsure.", "ωB97M-V": 12.19, "PBE0-D3(BJ)": 12.21, "r²SCAN-D4": 12.51, "B2GP-PLYP-D3(BJ)": 12.52, "CCSD(T)": 12.67}, {"member": "e⁻ + SO2F → SOF⁺ + O + 2 e⁻", "ωB97M-V": 13.33, "PBE0-D3(BJ)": 13.64, "r²SCAN-D4": 13.84, "B2GP-PLYP-D3(BJ)": 13.36, "CCSD(T)": 13.33}, {"member": "e⁻ + SeO2F → SeOF⁺ + O + 2 e⁻", "ωB97M-V": 12.24, "PBE0-D3(BJ)": 12.46, "r²SCAN-D4": 12.67, "B2GP-PLYP-D3(BJ)": 12.17, "CCSD(T)": 12.23}, {"member": "e⁻ + TeO2F → TeOF⁺ + O + 2 e⁻", "ωB97M-V": 11.92, "PBE0-D3(BJ)": 11.99, "r²SCAN-D4": 12.13, "B2GP-PLYP-D3(BJ)": 11.65, "CCSD(T)": 11.76}, {"member": "e⁻ + ClO2F → ClOF⁺ + O + 2 e⁻", "ωB97M-V": 13.66, "PBE0-D3(BJ)": 13.7, "r²SCAN-D4": 13.86, "B2GP-PLYP-D3(BJ)": 13.76, "CCSD(T)": 13.73}], "agreement": {"margin": 0.05, "all methods": {"on_each_member's_sign": {"agree": 19, "disagree": 0}, "on_each_pair's_order": {"agree": 143, "disagree": 20, "too_close_to_tell": 8}}, "PBE0-D3(BJ) against ωB97M-V": {"on_each_member's_sign": {"agree": 19, "disagree": 0}, "on_each_pair's_order": {"agree": 156, "disagree": 4, "too_close_to_tell": 11}, "mean_difference": 0.1, "mean_absolute_difference_as_percent_of_the_mean_size": 1.0, "mean_absolute_difference_in_changes_between_members_as_percent_of_their_mean_size": 11.9}, "r²SCAN-D4 against ωB97M-V": {"on_each_member's_sign": {"agree": 19, "disagree": 0}, "on_each_pair's_order": {"agree": 153, "disagree": 11, "too_close_to_tell": 7}, "mean_difference": 0.501, "mean_absolute_difference_as_percent_of_the_mean_size": 3.5, "mean_absolute_difference_in_changes_between_members_as_percent_of_their_mean_size": 25.5}, "B2GP-PLYP-D3(BJ) against ωB97M-V": {"on_each_member's_sign": {"agree": 19, "disagree": 0}, "on_each_pair's_order": {"agree": 154, "disagree": 12, "too_close_to_tell": 5}, "mean_difference": 0.253, "mean_absolute_difference_as_percent_of_the_mean_size": 2.5, "mean_absolute_difference_in_changes_between_members_as_percent_of_their_mean_size": 29.6}, "CCSD(T) against ωB97M-V": {"on_each_member's_sign": {"agree": 19, "disagree": 0}, "on_each_pair's_order": {"agree": 155, "disagree": 9, "too_close_to_tell": 7}, "mean_difference": 0.248, "mean_absolute_difference_as_percent_of_the_mean_size": 2.1, "mean_absolute_difference_in_changes_between_members_as_percent_of_their_mean_size": 23.1}}}, {"quantity": "the threshold at 0 K of dissociative attachment, with the electron on what remains, in eV", "methods_and_checks": ["A threshold is the least energy that an electron has to bring for the parts at rest, with no barrier or resonance calculated, and a negative one means that the step gives out energy. Single points in PySCF, in a triple-zeta basis with diffuse functions (quadruple zeta for CCSD(T)), on ωB97X-D3(BJ) structures, with a shared spin–orbit shift and, unless the value is vertical, zero-point energy. A member may never have been made. Each ion has the lowest form that any start reached. Other isomers weren't searched for, and may lie lower. Thresholds of attachment aren't checked against measurements."], "members": [{"member": "e⁻ + VO2F → VOF⁻ + O", "note": "ωB97M-V is 0.74 eV from CCSD(T) for this value, so the main value is unsure. CCSD(T) is unsure, since its triples move it by 1.46 eV for this value.", "ωB97M-V": 3.58, "PBE0-D3(BJ)": 3.53, "r²SCAN-D4": 4.35, "B2GP-PLYP-D3(BJ)": 4.7, "CCSD(T)": 4.32}, {"member": "e⁻ + NbO2F → NbOF⁻ + O", "note": "CCSD(T) is unsure, since its triples move it by 0.64 eV for this value. The doublet of NbOF⁻ lies too close to its quartet to be sure of its spin.", "ωB97M-V": 5.28, "PBE0-D3(BJ)": 5.14, "r²SCAN-D4": 5.47, "B2GP-PLYP-D3(BJ)": 5.61, "CCSD(T)": 5.45}, {"member": "e⁻ + TaO2F → TaOF⁻ + O", "ωB97M-V": 4.99, "PBE0-D3(BJ)": 5.09, "r²SCAN-D4": 5.37, "B2GP-PLYP-D3(BJ)": 5.28, "CCSD(T)": 5.07}, {"member": "e⁻ + CrO2F → CrOF⁻ + O", "note": "ωB97M-V is 0.69 eV from CCSD(T) for this value, so the main value is unsure. CCSD(T) is unsure, since its triples move it by 1.43 eV for this value. Its own record has more doubts.", "ωB97M-V": 2.65, "PBE0-D3(BJ)": 2.67, "r²SCAN-D4": 3.67, "B2GP-PLYP-D3(BJ)": 1.83, "CCSD(T)": 3.34}, {"member": "e⁻ + MoO2F → MoOF⁻ + O", "note": "CCSD(T) is unsure, since its triples move it by 0.60 eV for this value.", "ωB97M-V": 4.71, "PBE0-D3(BJ)": 4.92, "r²SCAN-D4": 5.4, "B2GP-PLYP-D3(BJ)": 5.19, "CCSD(T)": 4.97}, {"member": "e⁻ + WO2F → WOF⁻ + O", "note": "The methods disagree on the spin of WOF⁻: the singlet is lower in r²SCAN-D4, by up to 0.08 eV. The relaxed WOF⁻ is taken as the triplet in every method.", "ωB97M-V": 5.11, "PBE0-D3(BJ)": 5.36, "r²SCAN-D4": 5.92, "B2GP-PLYP-D3(BJ)": 5.52, "CCSD(T)": 5.29}, {"member": "e⁻ + MnO2F → MnOF⁻ + O", "note": "The methods disagree on the spin of MnO2F: the singlet is lower in B2GP-PLYP-D3(BJ), by up to 0.84 eV. The relaxed MnO2F is taken as the triplet in every method. ωB97M-V is 0.83 eV from CCSD(T) for this value, so the main value is unsure. Its own record has more doubts.", "ωB97M-V": 0.92, "PBE0-D3(BJ)": 1.09, "r²SCAN-D4": 2.39, "B2GP-PLYP-D3(BJ)": 1.48, "CCSD(T)": 1.75}, {"member": "e⁻ + ReO2F → ReOF⁻ + O", "ωB97M-V": 4.48, "PBE0-D3(BJ)": 4.63, "r²SCAN-D4": 5.07, "B2GP-PLYP-D3(BJ)": 4.88, "CCSD(T)": 4.64}, {"member": "e⁻ + RuO2F → RuOF⁻ + O", "note": "The methods disagree on the spin of RuOF⁻: in CCSD(T) the singlet, at the neutral's structure, is 0.15 eV below the relaxed quintet that is given, in electronic energy. The methods disagree on the spin of RuOF⁻: the singlet is lower in ωB97M-V, by up to 0.02 eV. The relaxed RuOF⁻ is taken as the quintet in every method. ωB97M-V is 0.57 eV from CCSD(T) for this value, so the main value is unsure. Its own record has more doubts.", "ωB97M-V": 2.36, "PBE0-D3(BJ)": 2.47, "r²SCAN-D4": 3.21, "B2GP-PLYP-D3(BJ)": 3.19, "CCSD(T)": 2.93}, {"member": "e⁻ + OsO2F → OsOF⁻ + O", "ωB97M-V": 3.17, "PBE0-D3(BJ)": 3.39, "r²SCAN-D4": 3.99, "B2GP-PLYP-D3(BJ)": 3.52, "CCSD(T)": 3.19}, {"member": "e⁻ + IrO2F → IrOF⁻ + O", "note": "CCSD(T) is unsure, since its triples move it by 0.85 eV for this value.", "ωB97M-V": 1.56, "PBE0-D3(BJ)": 1.79, "r²SCAN-D4": 2.35, "B2GP-PLYP-D3(BJ)": 2.23, "CCSD(T)": 1.9}, {"member": "e⁻ + FNO2 → FNO⁻ (much stretched) + O", "note": "FNO⁻ has 1 stretched or broken N–F bond (1.96 Å). Without the long bond, its pieces are NO (Hirshfeld charge -0.37) and F (Hirshfeld charge -0.63).", "ωB97M-V": 1.64, "PBE0-D3(BJ)": 1.85, "r²SCAN-D4": 1.94, "B2GP-PLYP-D3(BJ)": 1.49, "CCSD(T)": 1.55}, {"member": "e⁻ + PO2F → POF⁻ + O", "ωB97M-V": 3.91, "PBE0-D3(BJ)": 3.79, "r²SCAN-D4": 3.98, "B2GP-PLYP-D3(BJ)": 3.9, "CCSD(T)": 3.98}, {"member": "e⁻ + AsO2F → AsOF⁻ + O", "ωB97M-V": 1.19, "PBE0-D3(BJ)": 1.2, "r²SCAN-D4": 1.41, "B2GP-PLYP-D3(BJ)": 1.33, "CCSD(T)": 1.51}, {"member": "e⁻ + SbO2F → SbOF⁻ + O", "note": "ωB97M-V is 0.37 eV from CCSD(T) for this value, so the main value is unsure.", "ωB97M-V": 0.24, "PBE0-D3(BJ)": 0.27, "r²SCAN-D4": 0.53, "B2GP-PLYP-D3(BJ)": 0.46, "CCSD(T)": 0.62}, {"member": "e⁻ + SO2F → SOF⁻ + O", "ωB97M-V": 2.25, "PBE0-D3(BJ)": 2.46, "r²SCAN-D4": 2.74, "B2GP-PLYP-D3(BJ)": 2.27, "CCSD(T)": 2.26}, {"member": "e⁻ + SeO2F → SeOF⁻ + O", "ωB97M-V": 0.6, "PBE0-D3(BJ)": 0.81, "r²SCAN-D4": 1.13, "B2GP-PLYP-D3(BJ)": 0.65, "CCSD(T)": 0.71}, {"member": "e⁻ + TeO2F → TeOF⁻ + O", "ωB97M-V": 0.47, "PBE0-D3(BJ)": 0.58, "r²SCAN-D4": 0.87, "B2GP-PLYP-D3(BJ)": 0.44, "CCSD(T)": 0.53}, {"member": "e⁻ + ClO2F → ClOF⁻ + O", "ωB97M-V": 0.04, "PBE0-D3(BJ)": 0.12, "r²SCAN-D4": 0.3, "B2GP-PLYP-D3(BJ)": -0.04, "CCSD(T)": 0.03}], "agreement": {"margin": 0.05, "all methods": {"on_each_member's_sign": {"agree": 18, "disagree": 0, "too_close_to_tell": 1}, "on_each_pair's_order": {"agree": 154, "disagree": 10, "too_close_to_tell": 7}}, "PBE0-D3(BJ) against ωB97M-V": {"on_each_member's_sign": {"agree": 18, "disagree": 0, "too_close_to_tell": 1}, "on_each_pair's_order": {"agree": 168, "disagree": 1, "too_close_to_tell": 2}, "mean_difference": 0.106, "mean_absolute_difference_as_percent_of_the_mean_size": 5.4, "mean_absolute_difference_in_changes_between_members_as_percent_of_their_mean_size": 6.4}, "r²SCAN-D4 against ωB97M-V": {"on_each_member's_sign": {"agree": 18, "disagree": 0, "too_close_to_tell": 1}, "on_each_pair's_order": {"agree": 163, "disagree": 5, "too_close_to_tell": 3}, "mean_difference": 0.576, "mean_absolute_difference_as_percent_of_the_mean_size": 22.3, "mean_absolute_difference_in_changes_between_members_as_percent_of_their_mean_size": 18.5}, "B2GP-PLYP-D3(BJ) against ωB97M-V": {"on_each_member's_sign": {"agree": 18, "disagree": 0, "too_close_to_tell": 1}, "on_each_pair's_order": {"agree": 162, "disagree": 6, "too_close_to_tell": 3}, "mean_difference": 0.252, "mean_absolute_difference_as_percent_of_the_mean_size": 14.2, "mean_absolute_difference_in_changes_between_members_as_percent_of_their_mean_size": 22.0}, "CCSD(T) against ωB97M-V": {"on_each_member's_sign": {"agree": 18, "disagree": 0, "too_close_to_tell": 1}, "on_each_pair's_order": {"agree": 164, "disagree": 6, "too_close_to_tell": 1}, "mean_difference": 0.257, "mean_absolute_difference_as_percent_of_the_mean_size": 10.4, "mean_absolute_difference_in_changes_between_members_as_percent_of_their_mean_size": 14.4}}}]}